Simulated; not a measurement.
{"formula": "BaBiF6", "space_group": "R-3m", "property": "relaxed structure and formation energy", "method": {"name": "r²SCAN", "program": "dft", "known_error": "On oxides and halides in our tests, it missed measured formation enthalpies by 0.07 eV per atom and volumes by 1% on average. Its competing phases and elements may have used any of our builds. Put on one zero, their energies agreed within 0.13 meV per atom in nine of ten, but about one magnetic run in fifty ended in another state."}, "notes": ["A learned potential took the relaxation's first steps, and DFT finished it. No distortion of lower symmetry was looked for, except any that an order of spins or orbitals brings, so the crystal may be unstable against one.", "The values with spin–orbit coupling rest on a further run, with no atom moved and the spins started along c. All the others leave it out. In our tests on four compounds of Pb, formation energies lay 0.12 eV per atom below measured enthalpies on average without the coupling, and 0.03 below with it.", "The hull is built from a list of measured and predicted phases of these elements, in the same method. Most of those were relaxed by a learned potential and then loosely by DFT, which in a few left the potential's cell as it was.", "Without spin–orbit coupling, which lowers free atoms of Tl, Pb, Bi and Po, the cohesive energy is too high.", "The formation energy is relative to bcc Ba, rhombohedral Bi and F₂ molecules.", "Its gap is called direct or indirect in the zone of the magnetic cell, which is twice as large as the crystal's primitive cell and folds its bands.", "r²SCAN can choose the wrong magnetic order, or give one to a crystal that really has none."], "caution": "Some of these results are doubtful; see the notes after them.", "values": {"formation_energy_eV_per_atom": -2.948, "energy_above_hull_meV_per_atom": 97, "cohesive_energy_eV_per_atom": 4.15, "band_gap_eV": 0.35, "gap_is_direct": false, "least_direct_gap_eV": 0.67, "density_g_per_cm3": 5.83, "volume_Å3_per_atom": 16.38, "magnetic_order": "antiferromagnetic", "kind_of_order_is_decided_in_this_method": true, "net_moment_μB_per_formula_unit": 0.0, "formation_energy_with_spin_orbit_eV_per_atom": -2.878, "band_gap_with_spin_orbit_eV": 0.35, "dimensions_of_bonding": 3, "is_polar": false, "nearest_neighbours_Å": {"Bi–F": 2.13, "Ba–F": 2.8}, "neighbours": {"Ba": "12 F (6 at 2.80 and 6 at 2.97 Å)", "Bi": "6 F at 2.13 Å [BiF₆ octahedron, angles 83 to 97°]", "F": "1 Bi at 2.13 Å and 2 Ba at 2.80 and 2.97 Å"}, "shortest_distances_of_other_pairs_Å": {"Ba–Bi": 3.87}, "lowest_mixture_of_other_formulas": [{"formula": "BaBiF7", "space_group": "Pa-3", "share_of_atoms": 0.562, "formation_energy_eV_per_atom": -2.825, "structure_is_by_analogy": true}, {"formula": "Ba4Bi3F17", "space_group": "P1", "share_of_atoms": 0.375, "formation_energy_eV_per_atom": -3.446, "structure_is_from": "the Materials Project"}, {"formula": "BiF3", "space_group": "Pnma", "share_of_atoms": 0.062, "formation_energy_eV_per_atom": -2.612, "structure_is_from": "the Materials Project"}], "energy_above_that_mixture_meV_per_atom": 97}, "structure": {"cell": {"a": 7.662, "c": 7.733}, "sites": [["Ba", "3a", 0, 0, 0], ["Bi", "3b", 0, 0, 0.5], ["F", "18h", 0.1227, 0.8773, 0.6783]], "relaxed_in": "r²SCAN", "before_relaxation": {"source": "a calculated one from the Alexandria database", "space_group": "R-3m", "cell": {"a": 7.802, "c": 7.809}, "sites": [["Ba", "3a", 0, 0, 0], ["Bi", "3b", 0, 0, 0.5], ["F", "18h", 0.122, 0.878, 0.68]]}}, "notes_on_the_results": {"notes": ["Through its 12 F, Ba shares faces with 2 Bi, edges with 6 Ba, and corners with 6 Bi. Through its 6 F, Bi shares faces with 2 Ba, and corners with 6 Ba.", "Another structure of this formula, one from OQMD in space group P4_2/mcm, lies 9 meV per atom above the crystal.", "Spin–orbit coupling changes the gap by at most a third, and on average narrows the direct gaps by under a third of the least one, so the bands are taken not to be inverted by it.", "In r²SCAN, a gap as narrow as this crystal's is often half the real one, or less.", "By the formula's charges, its Bi has a partly filled s shell, so in the real crystal those ions may split into two valences, and have no moments. In our tests the lowest forms of BaBiO₃, SrBiO₃ and BiO₂ had two Bi sites and no moments."]}, "run_times": {"relaxation_and_ground_state": ["The learned potential PET-MAD, first guess at the structure, which DFT may not use (8 atoms): 14 s on 4 vCPUs (AMD EPYC).", "r²SCAN single point, 8 runs: from 5 s (8 atoms, 250 k-points, light settings) to 33 s (8 atoms, 500 k-points, spin-polarised, light settings) on 4 vCPUs (Intel Xeon), summing to 2.7 min.", "r²SCAN single point, 4 runs (spin-polarised): from 10 s (8 atoms, 800 k-points) to 30 s (16 atoms, 400 k-points) on 16 vCPUs (AMD EPYC), summing to 66 s.", "r²SCAN relaxation (8 atoms, 320 k-points, spin-polarised, 5 steps): 11 s on 16 vCPUs (AMD EPYC).", "r²SCAN relaxation (8 atoms, 320 k-points, 6 steps): 15 s on 4 vCPUs (Intel Xeon).", "r²SCAN single point with band energies, 4 runs (16 atoms, spin-polarised): from 9 s (48 k-points, bands at 11 k-points) to 53 s (400 k-points, bands at 143 k-points) on 16 vCPUs (AMD EPYC), summing to 1.8 min.", "r²SCAN+SOC single point with band energies, 2 runs (16 atoms, 48 k-points): 19 s (bands at 11 k-points) and 35 s (with a search for the band edges over many further k-points) on 16 vCPUs (AMD EPYC).", "Together these used 76 vCPU-minutes."]}}